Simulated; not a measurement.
{"formula": "LaYMgAg", "space_group": "F-43m", "property": "optical response and colour of a metal", "method": {"name": "r²SCAN", "program": "dft", "known_error": "In our tests on 21 metals, its reflectance near 633 nm missed the measured one by 4 percentage points in the median, but by 19 to 28 in copper, TiN and AuAl₂, and in an earlier test by 38 in VN."}, "notes": ["The spectrum is that of independent particles, without local fields or spin–orbit coupling. The free electrons' damping isn't calculated, but taken as 0.1 eV. The transitions between bands are smeared by 0.1 eV, and their lifetimes, which would smooth peaks and dips, are left out.", "A reflectance is a flat surface's at normal incidence, and the colour is that of its mirror reflection in daylight. They and ε are means over polarisations. The film is free-standing and has that mean ε, and the sunlight is AM1.5G. The sphere is far smaller than the wavelength, and a value for a range is a mean over photon energy. The dip is the lowest clear local minimum from 390 to 750 nm, and its place is only rough.", "r²SCAN puts the filled d bands of Ag too high, so any transitions from them begin too low, in a true metal by some tenths of an eV. r²SCAN misplaces the f levels of La, so the transitions from or to them are unreliable.", "The lowest plasmon is taken as the first energy at which ε₁ rises through zero with an ε₂ under 2, or under 5 if that zero is sharp. The strongest peak of energy loss can lie far higher."], "values": {"unscreened_plasma_energy_of_free_electrons_eV": 3.5, "lowest_plasmon_eV": 4.55, "interband_onset_eV": null, "width_of_clear_window_above_plasmon_eV": 0.0, "reflectance_percent": {"450 nm": 47, "550 nm": 47, "633 nm": 50, "650 nm": 54}, "permittivity_at_633_nm": {"ε1": -3.3, "ε2": 9.9}, "dip_in_reflectance": {"wavelength_nm": 480, "reflectance_percent": 42}, "interband_ε2": {"0.5 eV": 72, "0.75 eV": 37, "1 eV": 26, "1.25 eV": 23, "1.5 eV": 18, "2 eV": 9.7, "3 eV": 10, "5 eV": 6.8}, "plasmonic_quality_−ε1/ε2_at_633_nm": 0.34, "colour_CIELAB": {"L*": 74, "a*": 3, "b*": 0, "C*": 3}, "sunlight_absorbed_by_an_opaque_piece_percent": 43, "daylight_through_a_10_nm_film_percent": 38, "absorption_of_a_small_sphere_in_water_um2_per_um3": {"400 to 700 nm": 23, "700 to 1350 nm": 7.0}, "mean_interband_ε2_from_800_to_2500_nm": 31}, "structure": {"cell": {"a": 7.628}, "sites": [["La", "4a", 0, 0, 0], ["Y", "4b", 0.5, 0.5, 0.5], ["Mg", "4c", 0.25, 0.25, 0.25], ["Ag", "4d", 0.75, 0.75, 0.75]], "relaxed_in": "r²SCAN", "starting_structure": "a calculated one from the Alexandria database"}, "ground_state": {"method": "r²SCAN", "program": "dft", "energy_above_hull_meV_per_atom": 94, "magnetic_order": "none"}, "notes_on_the_results": {"notes": ["The mean ε₁ first rises through zero at 2.51 eV, but with an ε₂ of 9.9 that is too damped to count as a plasmon. The lowest zero that is sharp, or has little loss, is the plasmon at 4.55 eV.", "Up to 8 eV, the mean ε₂ of the transitions between bands has local peaks of 13 at 2.8 eV and 6.6 at 6.0 eV. It is already over 1 at 0.3 eV, the lowest energy that is looked at, so no onset is given. It is over 1 at the plasmon, so no clear window, in which it would stay under 1, opens there.", "Between 0.5 and 5 eV, a small sphere of it in water absorbs with its most prominent peak at 4.20 eV, where its cross-section for each volume is 99 μm² per μm³ and ε is −2.0 + 4.0i. The sphere's plasmon needs ε₁ near −3.5 and a small ε₂."]}, "run_times": {"this_property": ["r²SCAN single point with independent-particle optics (4 atoms, 8×8×8 k-mesh, 74 bands, k·p interpolation between the k-points): 30 s on 4 vCPUs (Intel Xeon)."]}}